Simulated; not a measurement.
{"formula": "LiPF", "space_group": "P-3m1", "property": "spin–orbit splittings at the band edges", "method": {"name": "r²SCAN with spin–orbit coupling", "program": "dft", "known_error": "In our tests on 11 semiconductors with no atom heavier than tellurium, r²SCAN's split-off energies were typically 5% under the measured ones (in Carrier and Wei, arXiv:cond-mat/0403409), while its gaps are usually too narrow, and its spin splittings have had only one test against measurement (Sakano et al., arXiv:1205.3005)."}, "notes": ["The bands, and so the gap, were made self-consistent with spin–orbit coupling, with no atom moved.", "The crystal has an inversion, which with time reversal keeps every level twofold, so no band's spins are split.", "Coordinates of k are in the reciprocal axes of the conventional cell.", "The remaining notes are on the crystal's structure and ground state.", "The gap in r²SCAN+rVV10 is typically 20 to 30% too narrow, by our tests."], "values": {"r²SCAN_gap_without_the_coupling_eV": 2.19, "r²SCAN_gap_with_the_coupling_eV": 2.19, "valence_top_at": "near k = (0.15, 0.15, 0)", "conduction_bottom_at": "near k = (0, 0.38, 0.31)", "valence_spin_splitting_meV": 0, "valence_spin_splitting_coefficient_α_eV_Å": 0, "conduction_spin_splitting_meV": 0, "conduction_spin_splitting_coefficient_α_eV_Å": 0}, "structure": {"cell": {"a": 3.23, "c": 9.19}, "sites": [["Li", "2d", "1/3", "2/3", 0.1034], ["P", "2d", "1/3", "2/3", 0.4331], ["F", "2d", "1/3", "2/3", 0.8884]], "relaxed_in": "r²SCAN+rVV10", "starting_structure": "a calculated one from the Alexandria database"}, "ground_state": {"method": "r²SCAN+rVV10", "program": "dft", "energy_above_hull_meV_per_atom": 93, "magnetic_order": "none"}, "notes_on_the_results": {"notes": ["Without the coupling, neither edge is a threefold level that lies clear of the other bands, so no split-off energy is given."]}, "run_times": {"this_property": ["r²SCAN single point, 2 runs (6 atoms): 4 s (144 k-points) and 6 s (576 k-points) on 4 vCPUs (Intel Xeon).", "r²SCAN single point with band energies, 3 runs (6 atoms, 144 k-points): from 4 s (bands at 15 k-points) to 7 s (bands at 124 k-points) on 4 vCPUs (Intel Xeon), summing to 16 s.", "r²SCAN+SOC single point with band energies (6 atoms, 144 k-points, with a search for the band edges over many further k-points): 10 s on 16 vCPUs (Intel Xeon).", "Together these used 4.4 vCPU-minutes."]}}